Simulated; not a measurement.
{"formula": "BaLaZnNbO6", "space_group": "P1", "property": "second-order optical susceptibility", "method": {"name": "r²SCAN perturbation theory to third order, for the electrons at low frequency with the ions held", "program": "The DFT code, with our own scripts for the figures over directions", "known_error": "In our tests on 17 crystals with gaps over 1.5 eV in r²SCAN, a main entry was typically 15% from the one measured with infrared light and at worst 3 times it, in NaNO₂, and small entries were far rougher."}, "notes": ["The response has local fields but no excitons, and keeps r²SCAN's own gap, which is about 3.8 eV on its k-mesh, though a mesh can miss the band edges.", "d is half of χ⁽²⁾, in Voigt's notation with x along a and y in the plane of a and b. Symmetry, and Kleinman's at low frequency, gives the entries that aren't listed, and all change sign in the inverted crystal.", "A powder's d is Kurtz and Perry's root mean square over orientations, which ignores phase matching. The largest d is a size, without its sign.", "Miller's ratio is the powder's d over the cube of the mean linear susceptibility.", "r²SCAN can make the gap of an oxide of Zn far too narrow and the electrons' response too large, as in our tests it made ZnO's d₃₃ three times what Zu et al. (arXiv:2304.14532) measured.", "The remaining notes are on the crystal's structure and ground state.", "In a wide-gap oxide of Ti, V, Nb, Ta, Mo or W, the gap in r²SCAN is typically 0 to 15% below the measured edge of absorption, by our tests."], "structure": {"cell": {"a": 5.718, "b": 5.698, "c": 5.699, "alpha": 90.37, "beta": 119.58, "gamma": 119.59}, "sites": [["Ba", "1a", 0, 0, 0], ["La", "1a", 0.0017, 0.5115, 0.4882], ["Zn", "1a", 0.501, 0.252, 0.7488], ["Nb", "1a", 0.5011, 0.7489, 0.2511], ["O", "1a", 0.0156, 0.5226, 0.0445], ["O", "1a", 0.464, 0.537, 0.5268], ["O", "1a", 0.4663, 0.9262, 0.951], ["O", "1a", 0.5001, 0.4632, 0.0548], ["O", "1a", 0.5777, 0.079, 0.4828], ["O", "1a", 0.9879, 0.955, 0.4862]], "relaxed_in": "r²SCAN", "starting_structure": "a calculated one from the Alexandria database"}, "values": {"powder_d_pm_per_V": 2.98, "largest_d_with_pump_and_harmonic_polarised_alike_pm_per_V": 4.94, "light_polarised_for_that_d": "at θ = 89° from z and φ = 70° from x", "d_pm_per_V": {"d22": -3.17, "d12": -3.1, "d33": 2.98, "d31": -1.77, "d11": 1.69, "d23": 1.58, "d16": 1.32, "d13": 0.31, "d32": 0.15, "d14": -0.05}, "refractive_indices_for_light_polarised": {"at θ = 18° from z and φ = 139° from x": 2.179, "at θ = 75° from z and φ = −75° from x": 2.191, "at θ = 81° from z and φ = 18° from x": 2.219}, "miller_ratio_pm_per_V": 0.053}, "ground_state": {"method": "r²SCAN", "program": "dft", "energy_above_hull_meV_per_atom": 42, "magnetic_order": "none"}, "run_times": {"this_property": ["r²SCAN DFPT Raman tensors and χ⁽²⁾ with their ground state (10 atoms, 3×3×3 k-mesh, 5×5×5 k-mesh for the density and further k-points of its own for the field's response): 2.5 min on 16 vCPUs (Intel Xeon)."]}}